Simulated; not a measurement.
{"formula": "Cu2In2O5", "space_group": "P2/c", "property": "magnetic ground state among collinear orders", "method": {"name": "r²SCAN+U (U = 3 eV on Cu)", "program": "dft", "known_error": "It can choose the wrong order, or give one to a crystal that really has none, and on three antiferromagnets of divalent Cu in our tests, r²SCAN with a U made the strongest coupling 1.3 to 1.9 times the measured one. Its competing phases and elements may have used any of our builds. Put on one zero, their energies agreed within 0.13 meV per atom in nine of ten, but about one magnetic run in fifty ended in another state."}, "notes": ["The moments are spins alone, and a site's is that within a sphere whose radius is about 0.4 of its atom's shortest bond.", "A label such as Cu1 counts that element's sites, in the structure's order.", "In our tests on ten oxides and oxychlorides of divalent Cu, the gap in r²SCAN with a U missed measured ones by 0.4 eV on average, and was from 1.0 too narrow to 0.4 too wide."], "caution": "Some of these results are doubtful; see the notes after them.", "values": {"magnetic_order": "ferrimagnetic", "kind_of_order_is_decided_in_this_method": true, "net_moment_μB_per_formula_unit": 0.0, "site_moments_μB": {"Cu1": 0.67, "Cu2": -0.67, "O1": 0.16, "O2": -0.16, "O3": 0.15, "O4": 0.07, "O5": -0.07, "O6": -0.15}, "list_of_orders": [{"order": "the ground state's order (spins opposed in none of the Cu2–Cu2 pairs at 2.83 Å, none of the Cu1–Cu1 pairs at 2.84 Å, none at 3.12 Å and all of the Cu1–Cu2 pairs at 5.63 Å)", "energy_meV_per_magnetic_atom": -1.2}, {"order": "parallel spins", "energy_meV_per_magnetic_atom": 0}, {"order": "spins opposed in none of the Cu2–Cu2 pairs at 2.83 Å, half of the Cu1–Cu1 pairs at 2.84 Å, half at 3.12 Å and 3/4 of the Cu1–Cu2 pairs at 5.63 Å", "energy_meV_per_magnetic_atom": 2.8}, {"order": "spins opposed in all of the Cu2–Cu2 pairs at 2.83 Å, none of the Cu1–Cu1 pairs at 2.84 Å, none at 3.12 Å and half of the Cu1–Cu2 pairs at 5.63 Å", "energy_meV_per_magnetic_atom": 2.9}]}, "structure": {"cell": {"a": 13.394, "b": 3.294, "c": 10.575, "beta": 113.22}, "sites": [["Cu", "4g", 0.0527, 0.0923, 0.4104], ["Cu", "4g", 0.4471, 0.4137, 0.3576], ["In", "4g", 0.1651, 0.4585, 0.7458], ["In", "4g", 0.3353, 0.0355, 0.5808], ["O", "2e", 0, 0.451, 0.25], ["O", "2f", 0.5, 0.0562, 0.25], ["O", "4g", 0.0975, 0.0397, 0.1027], ["O", "4g", 0.1938, 0.0414, 0.3939], ["O", "4g", 0.3063, 0.4771, 0.2003], ["O", "4g", 0.4025, 0.4578, 0.0051]], "relaxed_in": "r²SCAN+U (U = 3 eV on Cu)", "starting_structure": "a calculated one from the Alexandria database"}, "ground_state": {"method": "r²SCAN+U", "program": "dft", "energy_above_hull_meV_per_atom": 10}, "notes_on_the_results": {"notes": ["By their coarse meshes of k-points, the list's energies can be several meV off.", "Its opposed Cu moments are equal, as in an antiferromagnet, and it counts as ferrimagnetic only because no symmetry relates their sites. Spins are parallel out to 5.32 Å, and opposed in all of the Cu1–Cu2 pairs at 5.63 Å and in all at 5.77 Å.", "This is the lowest state found from 56 collinear starts. The list's distances and energies, per Cu, are from rougher runs with fewer k-points, on the structure relaxed from parallel spins. With the full k-points, and relaxed only where that promised a gain, this state lies 1.2 meV per Cu below parallel spins. Relaxing this order promised next to no gain, so its structure is the one to which the parallel start relaxed. The list leaves out further states, from +2.8 up.", "The electrons with a U may settle in several states, and this is the lowest that a search found in this cell."]}}